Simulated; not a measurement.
{"series": "Selective deposition: a molecule's loss from a layer of each inhibitor on bare Cu(111), by H₂O [water]", "what_changes": "the inhibitor", "about": "These values are gathered from the members' own records, and the series may have further members that aren't given here. A pair of members is compared in the methods that have both. The methods disagree on it if two put it in opposite orders, each by more than any stated margin, and it's otherwise too close to tell if one is within that margin. Signs are counted likewise. A percentage is null where the mean size is within the margin. Agreement between methods doesn't show that they're right.", "quantities": [{"quantity": "the energy of the fastest reaction's top, from the reactants, in eV", "methods_and_checks": ["Each member is the first loss from one small, full layer, of a molecule from its better-held half (or of the nearest pairs, for a disulfide). A molecule's going back as it came is left out of the losses by heat. Which sorts were searched depends on what lies near those molecules, such as a proton of the face's, so a difference between members may be their packings' doing. A lower path, or another reaction altogether, may exist. Plane-wave PAW DFT on slabs in the DFT code. Learned potentials proposed the structures, r²SCAN+rVV10 converged them, and any other method is a single point on those. Energies have no zero-point terms. The fastest of the searched reactions is taken for each member, by transition-state theory at 250 °C and 10 Pa, so its sort can change along the series. No rate can exceed the gas's collisions with a site. A star marks what is bound to the surface, and an amorphous face is one small patch, whose sites may not be typical. A product can fall back until its by-product leaves, or until a further step uses it up, which is assumed to take a second. An H atom that splits off an arriving molecule on a metal is assumed not to return. This method's transition states missed our check against measurements: r²SCAN+rVV10 put 18 of 19, mostly of small molecules on silicon and metals, lower against the gas than experiments do, and was off by 0.38 eV on average (76% of their mean size, or 3.7 decades in a rate at 250 °C), and rev-vdW-DF2 by 0.30 eV (59%). A second check judged r²SCAN+rVV10's mean errors by pass marks that we fixed beforehand. Its measurements are mostly of small molecules, and its desorptions mostly of weakly bound ones, near 200 K. The 55 free-energy barriers to desorption from metals were 22% off, mostly too high, which passes, but is no better than guessing one value for all (rev-vdW-DF2 was 30% off, mostly too low, and misses). Without Au and Ag r²SCAN+rVV10's error is 32%, which would miss. The 31 on bare oxides and graphite were 18% off, which passes (rev-vdW-DF2 was 29% off, and misses). The 20 prefactors of desorption were 1.5 decades off, mostly too high, which only just passes, but is no better than guessing one value for all. The 16 free-energy barriers to a first reaction on metals were 26% off, mostly too low, which misses (rev-vdW-DF2 was 26% off, mostly too low, and misses). The 14 free-energy barriers to a layer's decomposition on metals were 51% off, mostly too high, which misses, and is no better than guessing one value for all (rev-vdW-DF2 was 50% off, and misses). The worst was four times too high, in a perfect layer that left its fragments no free site, and 3 more layers gave no value. The 10 chances that a precursor reacts at a collision were 4.2 decades off, too high in 8, which misses, and is no better than guessing one value for all (rev-vdW-DF2 was 4.0 decades off, too high in 8, and misses). About half of those references are our estimates from the dose that saturates a face, whereas the calculation is for its best site. The 12 chances that H₂ or CH₄ reacts at a collision with a metal were 1.6 decades off, too high in 12, which passes (rev-vdW-DF2 was 1.0 decades off, too high in 10, and passes). The 43 full layers' densities were 27% off, which misses. On metals the outcome was right for 42 of 43 molecules that react on heating, and 18 of 27 that leave whole, which misses. Another 5 of its slowest cases hadn't ended. No rate was checked for a precursor of Mo, Ru or Hf, on a native oxide, or for any precursor on a layer. These are calculated steps on ideal slabs, and no forecast of whether or where a film grows, even where the methods agree. A rule that we built on such steps called 22 of 50 published cases of selective deposition rightly (44%), where always saying “no selectivity” gets 25."], "members": [{"member": "AcOH [acetic acid]", "note": "C₂H₃O₂* + H₂O → AcOH + OH*. In r²SCAN+rVV10 its products lie 0.73 eV above that top, which can matter more to its rate. Its cell is the wider one. The face has rearranged under the bound molecule, in that 2 of its Cu–O bonds parted. The binding includes that, and no barrier to it was searched for. ", "r²SCAN+rVV10": -0.05, "rev-vdW-DF2": 0.15, "optB88-vdW": 0.13}, {"member": "BuCCH [1-hexyne]", "note": "C₆H₉* + H₂O → BuCCH + OH*. In r²SCAN+rVV10 its products lie 0.91 eV above that top, which can matter more to its rate. Its cell is the wider one. The face has rearranged under the bound molecule, in that 1 of its Cu–C bonds parted. The binding includes that, and no barrier to it was searched for.", "r²SCAN+rVV10": 0.55, "rev-vdW-DF2": 0.73, "optB88-vdW": 0.8}, {"member": "BuNH₂ [butylamine]", "note": "C₄H₁₀N* + H₂O → BuNH₂ + OH*. Its top has no imaginary vibration among the atoms that were moved, so it's very flat, or needs more of the face to move. Where a top has no imaginary vibration, its softest one is taken as the reaction's. Its cell is the wider one.", "r²SCAN+rVV10": 0.23, "rev-vdW-DF2": 0.36, "optB88-vdW": 0.32}, {"member": "BuPO₃H₂ [butylphosphonic acid]", "note": "C₄H₁₀O₃P* + H₂O → BuPO₃H₂ + OH*. In r²SCAN+rVV10 its products lie 1.16 eV above that top, which can matter more to its rate. Its cell is the wider one. The face has rearranged under the bound molecule, in that 2 of its Cu–O bonds parted. The binding includes that, and no barrier to it was searched for. The layer is crowded, in that its weakest molecule gains 0.6 eV less than a lone one in r²SCAN+rVV10. Any one molecule's loss can relieve that, so a fast loss may only thin the layer. ", "r²SCAN+rVV10": 0.55, "rev-vdW-DF2": 0.73, "optB88-vdW": 0.71}, {"member": "CF₃COOH [trifluoroacetic acid]", "note": "C₂F₃O₂* + H₂O → CF₃COOH + OH*. In r²SCAN+rVV10 its products lie 0.86 eV above that top, which can matter more to its rate. Its cell is the wider one. The face has rearranged under the bound molecule, in that 3 of its Cu–O bonds parted. The binding includes that, and no barrier to it was searched for. ", "r²SCAN+rVV10": -0.18, "rev-vdW-DF2": -0.01, "optB88-vdW": -0.05}, {"member": "EtI [iodoethane]", "note": "C₂H₅* + H₂O → C₂H₆ + OH*. Its cell is the wider one.", "r²SCAN+rVV10": 0.4, "rev-vdW-DF2": 0.49, "optB88-vdW": 0.44}, {"member": "EtOH [ethanol]", "note": "C₂H₅O* + H₂O → EtOH + OH*. In r²SCAN+rVV10 its products lie 0.64 eV above that top, which can matter more to its rate. Its cell is the wider one. The face has rearranged under the bound molecule, in that 2 of its Cu–O bonds parted. The binding includes that, and no barrier to it was searched for.", "r²SCAN+rVV10": -0.16, "rev-vdW-DF2": -0.13, "optB88-vdW": -0.18}, {"member": "Et₂S [diethyl sulfide]", "note": "C₄H₉S* + H₂O → Et₂S + OH*. Its cell is the wider one.", "r²SCAN+rVV10": 0.17, "rev-vdW-DF2": 0.3, "optB88-vdW": 0.27}, {"member": "HCOOH [formic acid]", "note": "CHO₂* + H₂O → HCOOH + OH*. In r²SCAN+rVV10 its products lie 0.53 eV above that top, which can matter more to its rate. Its cell is the wider one. The face has rearranged under the bound molecule, in that 4 of its Cu–O bonds parted. The binding includes that, and no barrier to it was searched for.", "r²SCAN+rVV10": -0.21, "rev-vdW-DF2": -0.18, "optB88-vdW": -0.21}, {"member": "Hacac [acetylacetone (enol)]", "note": "C₅H₇O₂* + H₂O → Hacac + OH*. Its top is no saddle, but a structure on the way that stands in for one, so it's rough. An estimate of a top's vibrations is raised by 0.13 eV at 500 K, which is the median excess of the calculated ones in like losses. In r²SCAN+rVV10 its products lie 0.71 eV above that top, which can matter more to its rate. Its cell is the wider one. The face has rearranged under the bound molecule, in that 2 of its Cu–O bonds parted. The binding includes that, and no barrier to it was searched for.", "r²SCAN+rVV10": -0.08, "rev-vdW-DF2": -0.04, "optB88-vdW": -0.05}, {"member": "HexSH [hexanethiol]", "note": "C₆H₁₃S* + H₂O → HexSH + OH*. In r²SCAN+rVV10 its products lie 0.70 eV above that top, which can matter more to its rate. Its cell is the wider one.", "r²SCAN+rVV10": 1.18, "rev-vdW-DF2": 1.22, "optB88-vdW": 1.15}, {"member": "Hhfac [hexafluoroacetylacetone (enol)]", "note": "C₅HF₆O₂* + H₂O → Hhfac + OH*. In r²SCAN+rVV10 its products lie 0.66 eV above that top, which can matter more to its rate. Its cell is the wider one. The face has rearranged under the bound molecule, in that 2 of its Cu–O bonds parted. The binding includes that, and no barrier to it was searched for. ", "r²SCAN+rVV10": 0.13, "rev-vdW-DF2": 0.49, "optB88-vdW": 0.54}, {"member": "Hthd [2,2,6,6-tetramethyl-3,5-heptanedione (enol)]", "note": "C₁₁H₁₉O₂* + H₂O → Hthd + OH*. In r²SCAN+rVV10 its products lie 0.95 eV above that top, which can matter more to its rate. Its cell is the wider one. The face has rearranged under the bound molecule, in that 3 of its Cu–O bonds parted. The binding includes that, and no barrier to it was searched for. ", "r²SCAN+rVV10": -0.28, "rev-vdW-DF2": -0.34, "optB88-vdW": -0.38}, {"member": "IMe [1,3-dimethylimidazol-2-ylidene]", "note": "C₅H₇N₂* + H₂O → IMe + OH*. In r²SCAN+rVV10 its products lie 0.28 eV above that top, which can matter more to its rate. Its cell is the wider one. The layer is crowded, in that its weakest molecule gains 0.6 eV less than a lone one in r²SCAN+rVV10. Any one molecule's loss can relieve that, so a fast loss may only thin the layer.", "r²SCAN+rVV10": 0.32, "rev-vdW-DF2": 0.48, "optB88-vdW": 0.43}, {"member": "MeSH [methanethiol]", "note": "CH₃S* + H₂O → MeSH + OH*. Another proposed path, which might be lower, came to nothing in DFT. A stretch of its way has no located saddle, and a higher one may lie there. In r²SCAN+rVV10 its products lie 0.43 eV above that top, which can matter more to its rate. Its cell is the wider one. ", "r²SCAN+rVV10": 0.62, "rev-vdW-DF2": 0.69, "optB88-vdW": 0.62}, {"member": "OctPO₃H₂ [octylphosphonic acid]", "note": "C₈H₁₈O₃P* + H₂O → OctPO₃H₂ + OH*. A stretch of its way has no located saddle, and a higher one may lie there. Its top has no imaginary vibration among the atoms that were moved, so it's very flat, or needs more of the face to move. In r²SCAN+rVV10 its products lie 1.33 eV above that top, which can matter more to its rate. Its cell is the wider one. The face has rearranged under the bound molecule, in that 5 of its Cu–O bonds parted. The binding includes that, and no barrier to it was searched for. The layer is crowded, in that its weakest molecule gains 0.4 eV less than a lone one in r²SCAN+rVV10. Any one molecule's loss can relieve that, so a fast loss may only thin the layer. ", "r²SCAN+rVV10": 0.41, "rev-vdW-DF2": 0.56, "optB88-vdW": 0.55}, {"member": "PhSH [benzenethiol]", "note": "C₆H₅S* + H₂O → PhSH + OH*. In r²SCAN+rVV10 its products lie 0.30 eV above that top, which can matter more to its rate. Its cell is the wider one. The face has rearranged under the bound molecule, in that 3 of its Cu–S bonds parted. The binding includes that, and no barrier to it was searched for. The layer is crowded, in that its weakest molecule gains 0.5 eV less than a lone one in r²SCAN+rVV10. Any one molecule's loss can relieve that, so a fast loss may only thin the layer.", "r²SCAN+rVV10": 0.69, "rev-vdW-DF2": 0.76, "optB88-vdW": 0.69}, {"member": "Si(nPr)Cl₃ [trichloro(propyl)silane]", "note": "C₃H₇Cl₂Si* + H₂O → C₃H₈Cl₂Si + OH*. Its cell is the wider one. The face has rearranged under the bound molecule, in that 1 of its Cu–Cl bonds parted. The binding includes that, and no barrier to it was searched for. ", "r²SCAN+rVV10": 0.8, "rev-vdW-DF2": 0.93, "optB88-vdW": 0.87}, {"member": "SiMe₂(nBu)(NMe₂) [butyl(dimethylamino)dimethylsilane]", "note": "C₈H₂₀NSi* + H₂O → SiMe₂(nBu)(NMe₂) + OH*. Its cell is the wider one.", "r²SCAN+rVV10": 0.74, "rev-vdW-DF2": 0.83, "optB88-vdW": 0.79}, {"member": "SiMe₂(nOct)(NMe₂) [(dimethylamino)dimethyl(octyl)silane]", "note": "C₁₂H₂₈NSi* + H₂O → SiMe₂(nOct)(NMe₂) + OH*. In r²SCAN+rVV10 its products lie 0.38 eV above that top, which can matter more to its rate. Its cell is the wider one.", "r²SCAN+rVV10": 0.63, "rev-vdW-DF2": 0.7, "optB88-vdW": 0.62}, {"member": "aniline", "note": "C₆H₆N* + H₂O → aniline + OH*. Its cell is the wider one. The layer is crowded, in that its weakest molecule gains 0.6 eV less than a lone one in r²SCAN+rVV10. Any one molecule's loss can relieve that, so a fast loss may only thin the layer. ", "r²SCAN+rVV10": 0.11, "rev-vdW-DF2": 0.24, "optB88-vdW": 0.2}, {"member": "benzotriazole", "note": "C₆H₄N₃* + H₂O → benzotriazole + OH*. In r²SCAN+rVV10 its products lie 1.27 eV above that top, which can matter more to its rate. Its cell is the wider one. The face has rearranged under the bound molecule, in that 1 of its Cu–N bonds parted. The binding includes that, and no barrier to it was searched for.", "r²SCAN+rVV10": -0.43, "rev-vdW-DF2": -0.27, "optB88-vdW": -0.29}, {"member": "hexyne [3-hexyne]", "note": "C₆H₉* + H₂O → hexyne + OH*. A stretch of its way has no located saddle, and a higher one may lie there. In r²SCAN+rVV10 its products lie 0.46 eV above that top, which can matter more to its rate. Its cell is the wider one. The layer is crowded, in that its weakest molecule gains 0.4 eV less than a lone one in r²SCAN+rVV10. Any one molecule's loss can relieve that, so a fast loss may only thin the layer.", "r²SCAN+rVV10": 0.21, "rev-vdW-DF2": 0.33, "optB88-vdW": 0.29}, {"member": "iPrOH [isopropanol]", "note": "C₃H₇O* + H₂O → iPrOH + OH*. In r²SCAN+rVV10 its products lie 0.77 eV above that top, which can matter more to its rate. Its cell is the wider one. ", "r²SCAN+rVV10": -0.23, "rev-vdW-DF2": -0.2, "optB88-vdW": -0.25}, {"member": "nPrCOOH [butanoic acid]", "note": "C₄H₇O₂* + H₂O → nPrCOOH + OH*. A stretch of its way has no located saddle, and a higher one may lie there. In r²SCAN+rVV10 its products lie 0.49 eV above that top, which can matter more to its rate. Its cell is the wider one. The face has rearranged under the bound molecule, in that 1 of its Cu–O bonds parted. The binding includes that, and no barrier to it was searched for.", "r²SCAN+rVV10": 0.46, "rev-vdW-DF2": 0.51, "optB88-vdW": 0.49}, {"member": "pyridine", "note": "C₅H₄N* + H₂O → pyridine + OH*. A stretch of its way has no located saddle, and a higher one may lie there. Its cell is the wider one.", "r²SCAN+rVV10": 0.66, "rev-vdW-DF2": 0.75, "optB88-vdW": 0.67}, {"member": "tBuCOOH [pivalic acid]", "note": "C₅H₉O₂* + H₂O → tBuCOOH + OH*. A stretch of its way has no located saddle, and a higher one may lie there. In r²SCAN+rVV10 its products lie 0.98 eV above that top, which can matter more to its rate. Its cell is the wider one.", "r²SCAN+rVV10": -0.35, "rev-vdW-DF2": -0.22, "optB88-vdW": -0.28}, {"member": "thiophene", "note": "C₄H₃S* + H₂O → thiophene + OH*. A stretch of its way has no located saddle, and a higher one may lie there. Bonds changed as its surface was relaxed, so that may differ from its description. Its cell is the wider one. The face has rearranged under the bound molecule, in that 2 of its Cu–C and 1 of its Cu–S bonds parted. The binding includes that, and no barrier to it was searched for. The layer is crowded, in that its weakest molecule gains 0.3 eV less than a lone one in r²SCAN+rVV10. Any one molecule's loss can relieve that, so a fast loss may only thin the layer. ", "r²SCAN+rVV10": 0.59, "rev-vdW-DF2": 0.71, "optB88-vdW": 0.67}, {"member": "triazole [1,2,4-triazole]", "note": "C₂H₂N₃* + H₂O → triazole + OH*. Its top is no saddle, but a structure on the way that stands in for one, so it's rough. An estimate of a top's vibrations is raised by 0.13 eV at 500 K, which is the median excess of the calculated ones in like losses. In r²SCAN+rVV10 its products lie 0.68 eV above that top, which can matter more to its rate. Its cell is the wider one. The face has rearranged under the bound molecule, in that 2 of its Cu–N bonds parted. The binding includes that, and no barrier to it was searched for. The layer is crowded, in that its weakest molecule gains 0.3 eV less than a lone one in r²SCAN+rVV10. Any one molecule's loss can relieve that, so a fast loss may only thin the layer.", "r²SCAN+rVV10": -0.04, "rev-vdW-DF2": 0.09, "optB88-vdW": 0.03}]}, {"quantity": "the fastest reaction's barrier from the bound molecule, in eV"}, {"quantity": "the fastest reaction's effective free-energy barrier G at 250 °C and 10 Pa, in eV, such that its rate for a site is (kT/h) exp(−G/kT)"}]}